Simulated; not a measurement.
{"formula": "CsMoO3(IO3)", "space_group": "Pna2_1", "property": "refractive index and optical absorption", "method": {"name": "r²SCAN by independent particles, moved to HSE06's gap, without excitons, local fields, phonons or spin–orbit coupling", "program": "dft", "known_error": "In our tests on 54 crystals with direct gaps over 1.2 eV, it missed the refractive index measured below the gap by 3% on average, while Abbe numbers were about a quarter too high, and absorption near the edge was often only half the measured."}, "notes": ["If p, d or f levels of I form a band edge, spin–orbit coupling mixes them, which can brighten a weak or forbidden transition, though not one that parity forbids, and can shrink the spread between polarisations.", "The onsets share the error of HSE06's gap. In our tests on 25 oxides of early transition metals to which it gave 2 to 4 eV, HSE06 missed the measured gap, mostly an edge of absorption, by 0.4 eV on average, and was usually too wide.", "The remaining notes are on the crystal's structure and ground state.", "The gap in r²SCAN is typically 20 to 30% too narrow, by our tests."], "values": {"refractive_index_at_long_wavelengths": 2.02, "electronic_permittivity": 4.06, "refractive_index_at_589_nm": 2.08, "refractive_index_at_589_nm_by_polarisation": {"along a": 2.14, "along b": 2.05, "along c": 2.06}, "birefringence_at_long_wavelengths": 0.078, "birefringence_at_589_nm": 0.087, "abbe_number": 21, "onset_of_direct_absorption_at_1_per_μm_eV": 3.92, "onset_above_band_gap_eV": 0.13, "onset_of_direct_absorption_at_10_per_μm_eV": 4.42, "direct_absorption_at_589_nm_per_μm": 0, "efficiency_of_an_ideal_solar_cell_0.5_μm_thick_by_direct_absorption_percent": 0.1}, "structure": {"cell": {"a": 7.926, "b": 10.492, "c": 7.44}, "sites": [["Cs", "4a", 0.0151, 0.1225, 0], ["Mo", "4a", 0.0063, 0.4718, 0.2302], ["I", "4a", 0.2255, 0.7393, 0.0571], ["O", "4a", 0.0569, 0.51, 0.9683], ["O", "4a", 0.0727, 0.1582, 0.5457], ["O", "4a", 0.1385, 0.6425, 0.671], ["O", "4a", 0.1399, 0.6546, 0.2544], ["O", "4a", 0.1896, 0.3862, 0.2619], ["O", "4a", 0.2165, 0.3835, 0.6767]], "relaxed_in": "r²SCAN", "starting_structure": "a measured one from the Crystallography Open Database"}, "ground_state": {"method": "r²SCAN", "program": "dft", "energy_above_hull_meV_per_atom": 0, "magnetic_order": "none"}, "notes_on_the_results": {"notes": ["Every transition is moved up by 0.93 eV, which makes the least direct gap 3.79 eV, as in HSE06. That is also its band gap.", "The transition across r²SCAN's least direct gap, at Γ, is weak: its Kane energy 2|p|²/m is 0.03 eV, as a mean over polarisations (0.00 along a, 0.10 along b and 0.00 along c). The first transition at that point whose mean Kane energy is 1 eV or more lies 1.08 eV higher.", "Some polarisation reaches 1 per μm at 3.87 eV, and at 3.97 eV all of them do, a spread of 0.09 eV. By axis, it is first reached at 3.97 eV along a, 3.87 eV along b and 3.92 eV along c.", "Up to 11 eV, the mean ε₂, smoothed by 0.1 eV, has peaks of 4.5 at 5.8 eV, 4.0 at 7.5 eV and 2.7 at 10.6 eV."]}, "run_times": {"this_property": ["HSE06 single point with band energies (36 atoms, 3×3×3 k-mesh, bands at 7 k-points): 50 s on 32 vCPUs (AMD EPYC).", "r²SCAN single point with independent-particle optics (36 atoms, 36 k-points, 18-point k-mesh for the optics, 296 bands, k·p interpolation between the k-points): 3.8 min on 4 vCPUs (AMD EPYC).", "r²SCAN single point with independent-particle optics (36 atoms, 36 k-points, 1 k-point for the optics, 81 empty bands): 42 s on 16 vCPUs (AMD EPYC).", "Together these used 53 vCPU-minutes."]}}